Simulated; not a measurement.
{"film": "amorphous InGaZnO₄ of low density (5.24 g/cm³)", "defect": "one added H", "method": "Plane-wave PAW DFT in VASP 6.6.1, with the potentials In_d, Ga_d_GW, Zn, O and H, at 450 eV, in a periodic amorphous cell of about 72 metal atoms, made self-consistent at the one k-point (¼, ¼, ¼). Each run begins with a rough one in PBEsol, which in a charged cell gives a BRMIX warning, as it starts from neutral atoms. Every run is a single point at a structure that r²SCAN relaxed in our DFT code, in a cell that a learned potential had quenched. A defect's structure is a minimum from a search about one site. It needn't be the lowest there, nor its charge the stable one. The cell has one defect for about 100 O, and a uniform background cancels any charge. Its O are matched to the perfect film's by the least movement, which also names any vacant site, and a distance from the defect is from the nearest of that site and its H. r²SCAN and LAK are meta-GGAs, and HSE06 is a screened hybrid. A quadrupole coupling, as NMR sees it, is C_Q = eQV_zz/h, where V_zz is the largest principal value in size of the electric field gradient at the nucleus, with the atoms at rest and no spin. η is that tensor's asymmetry, from 0 to 1, and near 1 the sign of C_Q means little. Q is 2.85783 for ²H, −25.58 for ¹⁷O, 772 for ¹¹⁵In, 107 for ⁷¹Ga and 122 for ⁶⁷Zn, in mb (Pyykkö, Mol. Phys. 116, 1328, 2018), the last good to 8%. The cores are frozen, so their polarisation is left out. The atoms described are any H, any hydroxyl's O, the nearest metal to any H on metal and, where electrons are trapped, the nearby metal or pair of metals whose spheres gain most s electrons in r²SCAN. Beside an H, those must also match the metals that hold the electrons in our DFT code. If that leaves no O or no metal, the most changed one is added, which is that within 4 Å whose 1s level the defect moves most, up or down. In, Ga and Zn count as bonded to O within 2.65, 2.35 and 2.5 Å, and to H within 2.45, 2.2 and 2.25, and H to O within 1.3.", "film's_making": "The film is modelled by 8 cubic, periodic and stoichiometric cells of 168 atoms, with no surface and no hydrogen of their own. A learned potential cooled each from a melt, at 10 K/ps from 1,900 to 700 K, in a swollen box that it then released, which left it less dense, with wider voids. r²SCAN relaxed the cells to zero pressure, though a cube keeps a shear stress of about 1 GPa, and aged them: it put a vacancy (neutral, and +2) or a proton at each O, or a hydride beside each metal atom, relaxed, undid that and relaxed again, and kept any form that was over 0.04 eV lower with no O–O or metal–metal bond. A wider search can still find lower ones. A sputtered or ALD film isn't made so, and its structure may differ.", "known_errors": "Against PySCF's r²SCAN with all electrons in 11 small molecules, the gradients at In, Ga and Zn were on average 10 to 12% too small with the usual potentials, and 2 to 4% with semicore ones, which free the next s and p shells. With either they were about 4% too small at O, and 3% too large at H. In four cells of amorphous InGaZnO₄, semicore potentials raised In's by 10%, Ga's by 9% and Zn's by 4%. No value here is corrected for that. In five defects' cells with the usual potentials, a cutoff of 600 eV or four k-points moved an element's in r²SCAN by under 1% on average. No larger cell was tried, and no second code has repeated a film.", "lab_check": "Against seven measured couplings of Zn, Ga and O in crystalline oxides and hydroxides, r²SCAN's median miss was 20%, which misses our bar of 15%, LAK's 20% and HSE06's 18%. r²SCAN's were 20 to 26% too small at three Ga, 43% at the one Zn, and up to 17% too large at three O. With semicore potentials, which we tried afterwards, its median miss was 18%. We found none at In or H, or in a film.", "series": "Quadrupole couplings: added H atoms in amorphous InGaZnO₄ of low density (5.24 g/cm³)", "cell": {"name": "cell 5, site 92", "atoms_with_no_defect": "In24 Ga24 Zn24 O96", "side_Å": 13.19, "film's_density_g/cm³": 5.24}, "charge": "+1", "hydrogen_is": "a hydroxyl", "atoms_within_4_Å_of_the_defect_or_described_below,_by_their_numbers_in_this_cell,_xyz_in_Å": "H 168: 0.00 0.00 0.00; O 120: 0.05 0.61 -0.77; O 161: -0.24 -1.43 1.46; Ga 35: -1.49 0.20 -1.91; Zn 64: 1.91 0.33 -1.57; O 160: 0.49 1.59 1.86; O 92: 2.41 -0.91 0.12; O 150: -1.82 -1.46 -1.21; In 15: 1.02 2.71 0.23; Zn 60: -1.46 1.67 1.91; O 105: -2.77 0.41 1.09; Zn 55: 1.20 -2.65 0.88; In 11: -1.86 -2.50 0.56; Ga 46: -0.29 -0.69 3.16; O 162: 2.85 1.82 -0.45; O 144: -2.66 1.62 -1.54; O 138: -0.20 3.51 -1.23; O 166: -0.92 0.44 -3.63; In 3: 3.65 0.38 1.15; O 110: 1.60 1.47 -3.18; O 156: 2.62 -1.37 -2.52; O 159: -1.59 0.55 3.52", "about_this_form": ["The film doesn't go back once this defect is undone, so its changes include a lasting rearrangement."], "nuclei": [{"nucleus": "²H of atom 168", "is": "a hydroxyl's H", "neighbours_(and_how_many_O_each_metal_has)": "nearest O at 0.984 and 2.06 Å; its O has Ga at 1.96 Å (4 O), Zn at 2.04 Å (5 O), In at 2.52 Å (6 O)", "C_Q_MHz": {"r²SCAN": 0.239, "LAK": 0.238, "HSE06": 0.24}, "η": {"r²SCAN": 0.04, "LAK": 0.04, "HSE06": 0.04}}, {"nucleus": "¹⁷O of atom 120", "is": "a hydroxyl's O", "neighbours_(and_how_many_O_each_metal_has)": "Ga at 1.96 Å (4 O), Zn at 2.04 Å (5 O), In at 2.52 Å (6 O); H at 0.984 Å", "from_the_defect_Å": 0.98, "in_the_perfect_film": "Ga at 1.86 Å (4 O), Zn at 1.99 Å (5 O), Zn at 2.06 Å (5 O), In at 2.34 Å (6 O)", "moved_from_there_Å": 0.27, "in_the_perfect_film_in_r²SCAN": {"C_Q_MHz": 3.97, "η": 0.23}, "C_Q_MHz": {"r²SCAN": -5.18, "LAK": -5.43, "HSE06": -5.2}, "η": {"r²SCAN": 0.71, "LAK": 0.62, "HSE06": 0.74}}, {"nucleus": "⁶⁷Zn of atom 60", "is": "the most changed metal within 4 Å", "neighbours": "O at 1.95, 1.96, 1.99 and 2.01 Å; nearest metal In at 2.89 Å", "from_the_defect_Å": 2.93, "in_the_perfect_film": "O at 1.99, 2.02, 2.06, 2.07 and 2.19 Å; nearest metal Ga at 2.63 Å", "moved_from_there_Å": 1.54, "in_the_perfect_film_in_r²SCAN": {"C_Q_MHz": 19.5, "η": 0.73}, "C_Q_MHz": {"r²SCAN": 28.1, "LAK": 28.5, "HSE06": 28.4}, "η": {"r²SCAN": 0.07, "LAK": 0.07, "HSE06": 0.07}}], "other_atoms_within_4_Å": {"columns": "the atom (and its neighbours), its distance from the defect in Å, C_Q in MHz in the perfect film in r²SCAN, the same here in r²SCAN, LAK and HSE06, and η here in r²SCAN", "rows": ["O 161 (InGaZn, was InGaZn2) 2.06 -3.07 4.12 3.89 4.27 0.90", "Ga 35 (4 O) 2.43 11.8 19.7 20.2 20.5 0.75", "Zn 64 (5 O) 2.49 13.3 14.2 14.7 14.5 0.76", "O 160 (InGaZn) 2.50 -4.18 4.85 4.55 5.03 0.57", "O 92 (InGaZn2) 2.58 -2.34 -2.42 -2.23 -2.58 0.41", "O 150 (InGaZn) 2.63 -4.70 -5.16 -4.81 -5.41 0.92", "In 15 (6 O) 2.91 -270 225 223 235 0.96", "O 105 (InGaZn, was In2GaZn) 3.01 2.13 2.97 2.79 3.10 0.81", "Zn 55 (5 O) 3.04 -17.0 -20.3 -20.6 -20.9 0.59", "In 11 (5 O, was 6 O) 3.16 159 150 147 158 0.20", "Ga 46 (4 O) 3.24 -13.5 13.0 13.2 13.6 0.34", "O 162 (In2GaZn) 3.41 -2.17 2.08 1.95 2.25 0.78", "O 144 (InGa2Zn) 3.48 2.71 2.68 2.53 2.80 0.40", "O 138 (In2Zn2) 3.72 1.47 1.37 1.28 1.52 0.64", "O 166 (GaZn3, was GaZn2) 3.77 -4.58 -4.44 -4.30 -4.59 0.44", "In 3 (5 O) 3.85 -195 195 194 205 0.76", "O 110 (Zn4) 3.85 1.18 1.23 1.26 1.19 0.76", "O 156 (InGa2Zn) 3.89 -2.64 -2.61 -2.44 -2.74 0.93", "O 159 (InGaZn) 3.90 -3.40 3.08 2.87 3.19 0.74"]}, "run_times": ["r²SCAN ground state, with core levels and field gradients, in VASP, 2 runs (168 to 169 atoms): 764 to 801 s each on 16 vCPUs (AMD EPYC, Intel Xeon).", "LAK ground state, with core levels and field gradients, in VASP (169 atoms): 1,324 s on 16 vCPUs (AMD EPYC).", "HSE06 ground state, with core levels and field gradients, in VASP (169 atoms): 2,709 s on 16 vCPUs (AMD EPYC)."]}